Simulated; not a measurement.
{"step": "W(OH)* → WO* + H*", "face": "tetragonal WSi₂(112)", "about": "Part of a network of reactions for the thermal atomic layer deposition of WSi2 on itself. The slab was cut from the crystal at rev-vdW-DF2's lattice (a = 3.226, c = 7.858 Å), and is 8.4 Å thick, with its lowest 57% of atoms held and Si outermost. In rev-vdW-DF2 it had the lowest surface energy of 19 endings of 9 low-index faces that aren't polar, each in its smallest cell, at chemical potentials midway between those of the film's equilibria with its two neighbouring solids. In rev-vdW-DF2's tests of this slab with Cl, CO and an adatom, a finer k-mesh than the energies' moved an energy of adsorption by up to 0.005 eV (0.3%), a wider cell (where the site was the same) by 0.04 eV (2.4%), and more held layers by 0.09 eV (5.5%), where the percentages are of those energies' mean size. Its outer atoms shift off their symmetric places, in patterns that lie within 0.02 eV a cell of one another. The film is taken to be this form of the crystal, though it may grow in another, or be amorphous.", "method": "Plane-wave PAW DFT in our DFT code. rev-vdW-DF2 made the structures and vibrations, from starts that learned potentials proposed, and r²SCAN+rVV10, optB88-vdW and RPBE are single points on those structures. optB88-vdW is close kin to rev-vdW-DF2, so their agreement shows little, and RPBE has no dispersion, so it binds large fragments too weakly. A star marks what is adsorbed. Each fragment is alone in its cell on a clean face, where a film that grows is crowded and rough. Energies are electronic, with no zero-point energy unless they say so. The slab is W24Si60, with its lowest 48 atoms held, in a cell of 1.24 nm² by 25 Å, with a dipole correction. Its k-mesh is 2×2 shifted for structures and 3×3 for energies, which are extrapolated from a Gaussian smearing of 0.2 eV. Each energy had a search for lower electronic states. rev-vdW-DF2's also tested for a magnet, and the other methods have spin only where it found one. Wavenumbers are with the slab held still, so by the reduced mass the stretch of a bond to one of its atoms is too low, by up to about half where that atom is much the lighter. Reactants and products are each at their lowest found, and apart, from runs that aren't among those timed here. Atoms count as bonded within 1.22 times the sum of their covalent radii plus 0.1 Å, and hollows of different stacking aren't told apart.", "search": "The learned potential PET-MAD began 18 scans and 40 guesses with the bonds half made, and refined the lowest, which it also tried at 24 other places. Another learned potential climbed from 32 copies of the lowest tops. DFT tried 2 of the lowest paths, and a lower one may exist. Moves between sites and conformers are taken to be faster than the step. One calculator jumped between all these structures, which is the likely cause of any warning on its trajectory's energy.", "known_errors": ["Against 15 barriers of small molecules on Ru, Rh, Ir and NiAl, derived from measurements (three are those of functionals that match molecular beams, one of them RPBE), the mean absolute error was 0.41 eV (46% of the mean size) in rev-vdW-DF2, 0.50 (55%) in r²SCAN+rVV10, 0.35 (39%) in optB88-vdW and 0.16 (18%) in RPBE. On average rev-vdW-DF2 put the 7 from the gas 0.56 eV (77%) too low, the 5 splittings on the surface 0.29 eV (31%) too low and the 3 recombinations 0.28 eV (22%) too high. In rev-vdW-DF2, 29 differences between them of over 0.2 eV (0.87 on average) were 58% off, and 86% had the right sign. So rev-vdW-DF2 missed our pass mark (0.2 eV and 25%, with differences under 50% off and 85% right in sign). RPBE met it. Trends between faces are barely tested. No measured case had a halogen, a precursor or a large ligand, or was on Mo or a silicide.", "In all 26 whole reactions that were checked against tabulated enthalpies (of metal halides, carbonyls and RuO₄), all four methods put the way from the gaseous precursor to the film too far uphill, by a mean 1.6 to 1.9 eV a molecule (47% to 57% of the mean size). Their spread doesn't show this error, and how it's shared among the steps is unknown.", "A random 162 steps were searched again on PET-MAD alone, about three times as hard and from another seed. In rev-vdW-DF2 its top was over 0.1 eV lower (about 14% of a typical barrier) in 24, and that much higher in 11. Only 10 of the lower ones were converged saddles that lead to the products, and those were at most 0.5 eV lower.", "As a test of the program alone, VASP made r²SCAN+rVV10 single points on the same structures for 1099 steps of smaller fragments without spin. Its barriers differed from our DFT code's by a mean 0.004 eV (0.6% of their mean size), and by at most 0.03."], "outcome": "The top is a saddle that was converged on DFT's forces, with a negative curvature along its mode. DFT relaxations from its two sides gave the structures before and after it. Those could stop at 0.05 eV/Å, so either may be a shelf and no true minimum.", "top_above_the_reactants_eV": {"rev-vdW-DF2": 1.22, "r²SCAN+rVV10": 1.34, "optB88-vdW": 1.26, "RPBE": 1.22, "range": "0.12 eV, 10% of their mean size (0.12 eV without RPBE)"}, "reaction_energy_eV": {"rev-vdW-DF2": -0.45, "r²SCAN+rVV10": -0.42, "optB88-vdW": -0.5, "RPBE": -0.5, "range": "0.08 eV, 17% of their mean size (0.08 eV without RPBE)", "signs": "agree"}, "rates": {"about": "By transition-state theory, at kT/h over the highest in free energy of the top and the two sides, with no tunnelling, diffusion or count of equivalent paths. Where two fragments meet, a constant is per site, and is to be multiplied by both coverages. The adsorbate's atoms vibrate harmonically on a rigid slab, with imaginary modes and those under 50 cm⁻¹ raised to that, which understates the entropy of what is loosely bound.", "°C": [200, 300, 400], "forward": {"rev-vdW-DF2_zero_point_change_to_the_top_eV": -0.12, "rev-vdW-DF2_prefactor_over_the_top_at_300_°C_per_s": "1.9e+12", "log10_rate_constant_per_s": {"rev-vdW-DF2": [0.5, 2.6, 4.0], "r²SCAN+rVV10": [-0.7, 1.5, 3.1], "optB88-vdW": [0.1, 2.2, 3.7], "RPBE": [0.5, 2.6, 4.0], "range": [1.2, 1.1, 0.9], "range_without_RPBE": [1.2, 1.1, 0.9]}}, "backward": {"rev-vdW-DF2_zero_point_change_to_the_top_eV": -0.06, "rev-vdW-DF2_prefactor_over_the_top_at_300_°C_per_s": "6.5e+12", "log10_rate_constant_per_s": {"rev-vdW-DF2": [-4.4, -1.3, 0.8], "r²SCAN+rVV10": [-5.4, -2.2, 0.1], "optB88-vdW": [-5.3, -2.1, 0.1], "RPBE": [-5.0, -1.8, 0.4], "range": [1.0, 0.9, 0.7], "range_without_RPBE": [1.0, 0.9, 0.7]}}}, "in_rev-vdW-DF2": {"apart": {"W(OH)*": "W to 5 Si and 2 W", "WO*": "W to 5 Si and 2 W", "H*": "H to 1 Si"}, "along_the_path": {"before": {"eV_against_the_top_on_the_structures_mesh": -1.23, "parting_O2–H3_Å": 0.97, "bonded": "W to 5 Si and 2 W"}, "top": {"eV_against_the_top_on_the_structures_mesh": 0.0, "parting_O2–H3_Å": 1.39, "bonded": "W to 5 Si and 2 W"}, "after": {"eV_against_the_top_on_the_structures_mesh": -0.88, "parting_O2–H3_Å": 2.51, "bonded": "W to 5 Si and 2 W; H to 1 Si"}}, "at_the_top": {"bonds_to_the_slab_Å": {"W1–Si(s)": [2.51, 2.55, 2.57, 2.61, 2.66], "W1–W(s)": [3.22, 3.29]}, "own_bonds_Å": {"W1–O2": 1.81, "W1–H3": 1.85}, "bader_charge_e": 0.03, "bader_charges_e": {"W1": 0.82, "O2": -0.87, "H3": 0.09}, "work_function_eV": {"clean": 4.63, "with_it": 4.92}, "d_band_centre_of_the_bonded_atoms_when_clean_eV": -0.31, "largest_move_of_a_slab_atom_Å": 0.32, "wavenumbers_cm-1": "1397i 99 115 134 176 207 603 821 1609", "structure_Å": "W1 0.00 0.00 0.80; O2 -0.33 0.13 2.58; H3 -1.46 0.44 1.84; Si(s) 0.05 -0.01 -1.85; W(s) -0.73 2.41 -1.19; W(s) 2.49 -0.78 -1.19; Si(s) -1.57 -1.62 -0.51; Si(s) 1.64 1.55 -0.31; Si(s) -2.31 0.86 0.06; Si(s) 0.84 -2.28 0.04"}}, "run_times": ["a search for a fragment's poses with the learned potential PET-MAD (87 atoms): 177 s on 16 vCPUs (AMD EPYC).", "a search for a step's saddles with the learned potential PET-MAD (87 atoms): 1,438 s on 16 vCPUs (AMD EPYC).", "rev-vdW-DF2 search for a saddle and its ends in our DFT code, with the learned potential PET-MAD choosing the steps (87 atoms): 687 s on 16 vCPUs (AMD EPYC).", "rev-vdW-DF2 relaxation of a slab in our DFT code (84 atoms): 26 s on 16 vCPUs (AMD EPYC).", "rev-vdW-DF2 single point on a slab in our DFT code, with a search for lower electronic states, 3 runs (84 to 87 atoms): 16 to 242 s each on 16 vCPUs (AMD EPYC).", "r²SCAN+rVV10 single point on a slab in our DFT code, with a search for lower electronic states, 2 runs (84 to 87 atoms): 82 to 157 s each on 16 vCPUs (AMD EPYC).", "optB88-vdW single point on a slab in our DFT code, with a search for lower electronic states, 2 runs (84 to 87 atoms): 29 to 62 s each on 16 vCPUs (AMD EPYC).", "RPBE single point on a slab in our DFT code, with a search for lower electronic states, 2 runs (84 to 87 atoms): 19 to 46 s each on 16 vCPUs (AMD EPYC).", "searches for saddles and their ends with a learned potential, and not DFT (87 atoms): 37 s on one shared H100.", "rev-vdW-DF2 force constants of an adsorbate by finite differences in our DFT code (87 atoms): 291 s on 16 vCPUs (AMD EPYC)."]}